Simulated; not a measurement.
{"formula": "C12H8N6O2S2", "space_group": "P-1", "property": "orbital make-up of the electronic states", "method": {"name": "r²SCAN+rVV10, with Löwdin's projections of the states", "program": "our DFT code", "known_error": "In our tests on 61 crystals, our DFT code and VASP agreed within 0.05 eV on a centre and 1 point on a share nine times in ten, but another choice of orbitals often changes a share by 10 to 60% of itself, and typically moves a centre by 0.1 eV, or by 0.3 for an early metal's d and 0.7 for a metal's p."}, "notes": ["Our DFT code projects the states on free atoms' orbitals, made orthogonal by Löwdin's method, and our own script averages over energy, so counts and shares are approximate.", "A shell's centre is the mean energy of the middle 80% of its filled states, over all its element's atoms, and its marks are the means around their 10% and 90% points. Its count includes its share of the bonds, so a formally empty shell has one too.", "Energies are from the valence-band top, and states are counted down to −12 eV. A shell may have gaps between its marks, so its centre is a mean and needn't be a level. Weight in a distant band can pull a mark far out, and the centre too.", "The shares of the highest filled and the lowest empty state are means over any states that are degenerate with them. Those within 0.3 eV can differ, since a flatter band nearby can outweigh that state.", "The rest of the states lies in shells that aren't named, such as most elements' outer s, or in no orbital, as between the atoms."], "caution": "Some of these results are doubtful; see the notes after them.", "structure": {"cell": {"a": 7.183, "b": 8.185, "c": 11.534, "alpha": 82.93, "beta": 81.13, "gamma": 68.37}, "sites": [["C", "2i", 0.0065, 0.4534, 0.2858], ["C", "2i", 0.0255, 0.0982, 0.3058], ["C", "2i", 0.0616, 0.7945, 0.6029], ["C", "2i", 0.072, 0.6186, 0.6131], ["C", "2i", 0.1024, 0.348, 0.1892], ["C", "2i", 0.1097, 0.1681, 0.2019], ["C", "2i", 0.3495, 0.7448, 0.8493], ["C", "2i", 0.3697, 0.895, 0.7863], ["C", "2i", 0.4317, 0.5873, 0.7877], ["C", "2i", 0.4522, 0.2587, 0.3908], ["C", "2i", 0.4703, 0.414, 0.3311], ["C", "2i", 0.4671, 0.8909, 0.6702], ["H", "2i", 0.0279, 0.9644, 0.3111], ["H", "2i", 0.1289, 0.8422, 0.5219], ["H", "2i", 0.1455, 0.5375, 0.5402], ["H", "2i", 0.2166, 0.8442, 1.0092], ["H", "2i", 0.2531, 0.6248, 1.0018], ["H", "2i", 0.3033, 1.0198, 0.8265], ["H", "2i", 0.376, 0.2594, 0.4794], ["H", "2i", 0.4755, 1.0136, 0.6268], ["O", "2i", 0.0573, 0.7003, 0.191], ["O", "2i", 0.0975, 0.2799, 0.6319], ["N", "2i", 0.0122, 0.3643, 0.7186], ["N", "2i", 0.191, 0.3903, 0.0849], ["N", "2i", 0.2029, 0.0807, 0.1055], ["N", "2i", 0.2574, 0.7399, 0.96], ["N", "2i", 0.4036, 0.5752, 0.3728], ["N", "2i", 0.4246, 0.4305, 0.8321], ["S", "2i", 0.2734, 0.2158, 0.0125], ["S", "2i", 0.4644, 0.7042, 0.2694]], "relaxed_in": "r²SCAN+rVV10", "starting_structure": "a measured one from the Crystallography Open Database"}, "values": {"filled_shells": {"C 2p": {"electrons_per_atom": 2.6, "centre_eV": -5.71, "lower_mark_eV": -10.2, "upper_mark_eV": -1.8}, "H 1s": {"electrons_per_atom": 0.6, "centre_eV": -6.77, "lower_mark_eV": -10.3, "upper_mark_eV": -4.3}, "O 2p": {"electrons_per_atom": 4.4, "centre_eV": -4.61, "lower_mark_eV": -9.4, "upper_mark_eV": -2.2}, "N 2p": {"electrons_per_atom": 3.3, "centre_eV": -5.35, "lower_mark_eV": -9.8, "upper_mark_eV": -2.1}, "S 3p": {"electrons_per_atom": 3.1, "centre_eV": -5.05, "lower_mark_eV": -9.2, "upper_mark_eV": -1.9}}, "shares_within_0.3_eV_of_the_valence_band_top_percent": {"C 2p": 59, "N 2p": 37, "S 3p": 2, "O 2p": 1, "the rest": 2}, "shares_within_0.3_eV_of_the_conduction_band_bottom_percent": {"C 2p": 36, "N 2p": 26, "O 2p": 24, "S 3p": 11, "the rest": 3}, "shares_of_the_highest_filled_state_percent": {"C 2p": 58, "N 2p": 37, "S 3p": 3, "the rest": 2}, "shares_of_the_lowest_empty_state_percent": {"C 2p": 38, "N 2p": 26, "O 2p": 23, "S 3p": 10, "the rest": 3}}, "ground_state": {"method": "r²SCAN+rVV10", "program": "our DFT code", "energy_above_hull_meV_per_atom": 340, "magnetic_order": "none"}, "notes_on_the_results": {"notes": ["What a shell has below the lowest energy that is counted, as in the 2s bands of N, O and F, is left out, so its count can be short. That limit may run through a band here, so the marks and centres of C 2p and H 1s may depend on it.", "The remaining notes are on the crystal's structure and ground state.", "Its volume ends 8% smaller than in the measured structure from which it began. The calculation leaves out thermal and zero-point expansion.", "In our tests on crystals of molecules, so narrow a gap in r²SCAN+rVV10 was typically 25 to 40% narrower than HSE06's, which may itself be too narrow."]}, "run_times": {"this_property": ["Our DFT code, r²SCAN+rVV10 single point with density of states (60 atoms, 60 k-points, 360-point k-mesh for the density of states): 7.3 min on 16 vCPUs (Intel Xeon)."]}}